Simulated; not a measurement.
{"formula": "CeGaSe2", "space_group": "P2_1/m", "property": "electric field gradients and quadrupole couplings", "method": {"name": "r²SCAN", "program": "dft", "known_error": "In our tests on 74 crystals, none a known magnet or with a U, 83 quadrupole couplings lay typically 10% from the measured ones, but small ones can be far off, and in four salts with nearly degenerate d orbitals Fe's Mössbauer splittings were mostly 1.6 to 3 times too large."}, "notes": ["The gradients are for atoms at rest. Vzz is the tensor's principal value of largest size. A coupling is the size of eQVzz/h, for the isotope's tabulated quadrupole moment Q (Stone, IAEA, INDC(NDS)-0833, 2021). A site's number counts its element's sites in the structure's order.", "Spin–orbit coupling is left out, which can move the gradients at and beside Ce. In our tests it moved some heavy elements' by next to nothing, and Bi's in Bi₂Se₃ by over half.", "The gradients are those of the magnetic state, whose order, uneven filling of the orbitals or slight distortion can give a site a gradient or an asymmetry that the structure's symmetry forbids. Where it makes a site's atoms differ, the largest is given. An NQR line leaves out the hyperfine field of that order, which would split it.", "The remaining notes are on the crystal's structure and ground state.", "r²SCAN leaves the 4f electron of trivalent Ce at the Fermi level, which can make an insulator a metal. A partly filled 4f shell has several states in r²SCAN, and a calculation can end in one that is up to 0.1 eV per atom above the lowest.", "r²SCAN can choose the wrong magnetic order, or give one to a crystal that really has none."], "caution": "The crystal's structure or ground state is in some doubt; see the notes after the results.", "structure": {"cell": {"a": 5.903, "b": 4.287, "c": 8.257, "beta": 110.31}, "sites": [["Ce", "2e", 0.1461, 0.25, 0.2942], ["Ga", "2e", 0.2841, 0.25, 0.8105], ["Se", "2e", 0.7083, 0.25, 0.4237], ["Se", "2e", 0.7294, 0.25, 0.9274]], "relaxed_in": "r²SCAN", "starting_structure": "a calculated one from the Alexandria database"}, "values": {"sites": {"Ce": {"Vzz_1e21_V_per_m2": null}, "Ga": {"Vzz_1e21_V_per_m2": -13.1, "asymmetry": 0.17, "Vzz_axis": "towards a neighbouring Se", "isotope": "69Ga", "quadrupole_coupling_size_MHz": 54.1, "highest_NQR_line_MHz": 27.2}, "Se1": {"Vzz_1e21_V_per_m2": -7.02, "asymmetry": 0.2}, "Se2": {"Vzz_1e21_V_per_m2": 9.88, "asymmetry": 0.57}}}, "ground_state": {"method": "r²SCAN", "program": "dft", "energy_above_hull_meV_per_atom": 63, "magnetic_order": "antiferromagnetic", "kind_of_order_is_decided_in_this_method": false}, "notes_on_the_results": {"notes": ["In 10²¹ V/m², Vzz comes out as +1.9 (asymmetry 0.19) at Ce. That isn't given as a value, since the f shell may be partly filled, and this calculation can't be relied on for which of its orbitals are filled.", "By Löwdin's projections, Ga's p orbital along the axis of Vzz holds 0.64 electrons, and the two across it 0.44 each on average. These counts move charge from anions to cations, so they compare only between sites with like neighbours, and to about 0.03 electron. In our tests such counts followed large changes of a gradient, but not always those of about 10%.", "The remaining notes are on the crystal's structure and ground state.", "The magnetic order is undecided, since the states that were compared may fill their orbitals differently.", "In its magnetic order, a distortion shifts atoms by up to 0.02 Å, which is averaged out in the structure that is given.", "Beside the open 4f shell of trivalent Ce, the gap in r²SCAN usually opens at the 4f levels, and one of this size was typically a third of HSE06's in our tests."]}, "run_times": {"this_property": ["r²SCAN single point with electric field gradients (16 atoms, 140 k-points, spin-polarised): 8.7 min on 16 vCPUs (Intel Xeon).", "r²SCAN single point (16 atoms, 140 k-points, spin-polarised): 36 min on 16 vCPUs (Intel Xeon).", "Together these used 12 vCPU-hours."]}}